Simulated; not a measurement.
{"formula": "C17H20N2", "space_group": "P2_1", "property": "effective masses", "method": {"name": "r²SCAN+rVV10 without spin–orbit coupling or phonons, as the bare bands' conductivity masses, averaged over each edge's carriers at 300 K", "program": "The DFT code and BoltzTraP2 26.3.1"}, "notes": ["A carrier's mass is the harmonic mean over directions.", "The distance to the next band is the least at one k-point, among the states within 0.1 eV of the edge.", "A density-of-states mass gives the effective density of states at 300 K, and can lie under the conductivity mass where a band isn't parabolic.", "Values are capped at 50 mₑ. A heavier mass is only rough, and the interpolation's noise can make it far too light.", "Coordinates of k are in the reciprocal axes of the conventional cell.", "The remaining notes are on the crystal's structure and ground state.", "In a crystal of molecules, the gap in r²SCAN+rVV10 was typically 35 to 45% narrower than by G₀W₀ in our tests."], "structure": {"cell": {"a": 8.474, "b": 5.972, "c": 13.293, "beta": 90.31}, "sites": [["C", "2a", 0.028, 0, 0.3054], ["C", "2a", 0.0613, 0.8364, 0.3781], ["C", "2a", 0.0641, 0.4535, 0.7842], ["C", "2a", 0.093, 0.2135, 0.3194], ["C", "2a", 0.1235, 0.0571, 0.9655], ["C", "2a", 0.1574, 0.8816, 0.4595], ["C", "2a", 0.1907, 0.2616, 0.4], ["C", "2a", 0.2008, 0.24, 0.9034], ["C", "2a", 0.2275, 0.0953, 0.4722], ["C", "2a", 0.3069, 0.6475, 0.1686], ["C", "2a", 0.3515, 0.9683, 0.6285], ["C", "2a", 0.373, 0.3643, 0.5756], ["C", "2a", 0.3742, 0.2009, 0.8814], ["C", "2a", 0.3841, 0.8486, 0.1892], ["C", "2a", 0.3892, 0.4747, 0.1225], ["C", "2a", 0.4524, 0.0014, 0.9029], ["C", "2a", 0.4583, 0.374, 0.8357], ["H", "2a", 0.0086, 0.6718, 0.3702], ["H", "2a", 0.0002, 0.1006, 0.9785], ["H", "2a", 0.0655, 0.3445, 0.2653], ["H", "2a", 0.0853, 0.5992, 0.8334], ["H", "2a", 0.1257, 0.8983, 0.9248], ["H", "2a", 0.1753, 0.7526, 0.5155], ["H", "2a", 0.1822, 0.0329, 0.038], ["H", "2a", 0.1938, 0.3993, 0.9453], ["H", "2a", 0.1835, 0.6285, 0.1877], ["H", "2a", 0.2438, 0.9324, 0.6709], ["H", "2a", 0.2369, 0.4294, 0.4073], ["H", "2a", 0.2771, 0.4569, 0.6121], ["H", "2a", 0.3212, 0.9841, 0.2257], ["H", "2a", 0.3308, 0.3173, 0.1062], ["H", "2a", 0.3949, 0.8132, 0.595], ["H", "2a", 0.3916, 0.8652, 0.9402], ["H", "2a", 0.3983, 0.5303, 0.8184], ["H", "2a", 0.4402, 0.0292, 0.6812], ["H", "2a", 0.409, 0.4551, 0.5084], ["H", "2a", 0.4738, 0.3594, 0.6266], ["N", "2a", 0.1148, 0.2592, 0.8084], ["N", "2a", 0.3264, 0.1372, 0.5514]], "relaxed_in": "r²SCAN+rVV10", "starting_structure": "a measured one from the Crystallography Open Database"}, "values": {"electron_mass_mₑ": 18, "electron_masses_by_direction_mₑ": {"along b": 12, "at 12° from the normal to the ab plane": 17, "at 12° from a": "over 50"}, "electron_density_of_states_mass_mₑ": 15, "effective_density_of_conduction_states_at_300_K_per_cm3": 1.5e+21, "conduction_bottom_at": "near k = (0.33, 0.33, −0.11)", "distance_to_the_next_conduction_band_eV": 0.0, "hole_mass_mₑ": 20, "hole_masses_by_direction_mₑ": {"at 2° from the normal to the bc plane": 11, "along b": 17, "at 2° from c": "over 50"}, "hole_density_of_states_mass_mₑ": 10, "effective_density_of_valence_states_at_300_K_per_cm3": 8.2e+20, "valence_top_at": "zone-boundary point k = (0, 0, 0.5)", "distance_to_the_next_valence_band_eV": 0.0}, "ground_state": {"method": "r²SCAN+rVV10", "program": "dft", "energy_above_hull_meV_per_atom": 149, "magnetic_order": "none"}, "notes_on_the_results": {"notes": ["Electrons, whose edge lies at a point near k = (0.33, 0.33, −0.11): 11.5 mₑ along b, 16.7 at 12° from the normal to the ab plane and 54 at 12° from a, with a harmonic mean of 18.2. Their density-of-states mass, with all bands and valleys, is 15.4 mₑ. At the edge's own wavevector, the next band lies 0.08 eV higher. Among the states within 0.1 eV of the edge, that vertical distance falls to zero.", "Holes, whose edge lies at the zone-boundary point k = (0, 0, 0.5): 11.2 mₑ at 2° from the normal to the bc plane, 16.6 along b and 270 at 2° from c, with a harmonic mean of 19.5. Their density-of-states mass, with all bands and valleys, is 10.2 mₑ. At the edge's own wavevector, the next band lies 0.21 eV lower. Among the states within 0.1 eV of the edge, that vertical distance falls to zero.", "The remaining notes are on the crystal's structure and ground state.", "Its volume ends 5% smaller than in the measured structure from which it began. The calculation leaves out thermal and zero-point expansion."], "on_the_method": {"known_error": "We have no test on crystals of molecules or on bands as narrow as its electrons' and holes', whose masses depend strongly on the functional, and whose real carriers often hop as small polarons."}}, "run_times": {"this_property": ["r²SCAN+rVV10 single point with band energies, 6 runs (78 atoms, 18 k-points): from 11 s (bands at 1 k-point) to 3.2 min (bands at 320 k-points) on 16 vCPUs, summing to 9.3 min.", "BoltzTraP2, band interpolation and Boltzmann transport (78 atoms, 4 bands, 286 irreducible k-points): 4 s on 4 vCPUs (AMD EPYC).", "Together these used 2.5 vCPU-hours."]}}